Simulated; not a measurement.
{"formula": "Cs3V2Br9", "space_group": "P6_3/mmc", "property": "lattice thermal conductivity", "of": {"temperature_K": 600}, "method": {"name": "the phonons' Boltzmann equation with three-phonon, four-phonon and isotope scattering but none by spins, and wave-like tunnelling between branches, on forces from r²SCAN+U+rVV10", "program": "The DFT code, phono3py 4.13 and FourPhonon 1.3, with our own scripts for the force constants", "known_error": "In our tests near 300 K, some in PBEsol, crystals that were too anharmonic for this method or had imaginary modes came out at 0.3 to 4 times the measured value."}, "notes": ["The crystal is taken as perfectly ordered, and any mixing of its elements on one kind of site, as in a solid solution, would usually lower the conductivity, and greatly if their masses differ widely.", "The forces are those of the ferromagnetic state that was calculated, at 0 K. Heat that the spins carry is left out, and so is their scattering of phonons. That scattering would lower the lattice's part, above all where the spins are disordered. In our test at 300 K, MnF₂, MnO and MnTe, and NiO and Fe₂O₃ with a U, came out at 0.7 to 1.4 times their measured conductivities, but Cr₂O₃ at 3.4 times.", "An element's sites are numbered in the order in which the structure lists them.", "Wavevectors q are in the reciprocal axes of the conventional cell.", "The remaining notes are on the crystal's structure and ground state.", "In our tests on five chlorides and bromides, the gap in r²SCAN with a U was up to 1.5 eV too narrow.", "r²SCAN+U+rVV10 can choose the wrong magnetic order, or give one to a crystal that really has none."], "caution": "Some of these results are doubtful; see the notes after them.", "values": {"conductivity_W_per_m_K": null}, "structure": {"cell": {"a": 7.525, "c": 18.605}, "sites": [["Cs", "2b", 0, 0, 0.25], ["Cs", "4f", "1/3", "2/3", 0.0784], ["V", "4f", "1/3", "2/3", 0.6571], ["Br", "6h", 0.511, 0.022, 0.25], ["Br", "12k", 0.1718, 0.3436, 0.5882]], "relaxed_in": "r²SCAN+U+rVV10 (U = 1 eV on V)", "starting_structure": "a guess, made by putting other elements into another crystal's structure, and relaxing or resizing it with learned potentials"}, "ground_state": {"method": "r²SCAN+U+rVV10", "program": "dft", "energy_above_hull_meV_per_atom": 0, "magnetic_order": "ferromagnetic", "kind_of_order_is_decided_in_this_method": false}, "notes_on_the_results": {"notes": ["Those differ slightly, which adds to the error of any difference between the runs, and can by itself fail a check.", "The conductivity isn't settled, since in displacements as large as thermal motion's at 600 K the cubic forces are 35.9% of the harmonic ones, and we trust force constants of the lattice at rest only up to 30%. The fitted force constants give no imaginary phonon.", "Its phonons' widths are on average 11.9% of their frequencies, where we trust this perturbation theory only up to 8%. Without four-phonon scattering, whose calculated rates are unsure once they are so high, the mean width would be 7.3%. The solution itself came to 0.27 W/(m K), as a mean over directions. That and the figures below may be far off, and count as no values. In our tests, crystals that were too anharmonic mostly came out at 0.4 to 0.9 times their measured conductivities, but CuI at 4 times. The force constants were fitted to the forces in 46 randomly displaced supercells, with Born charges found by perturbation theory with PBEsol+U, on the crystal as relaxed in that, with a U of 2.4 eV on V.", "By direction, the solution came to 0.26 W/(m K) in the plane of a and b, and 0.30 along c.", "The heat capacity is 1.26 MJ/(m³ K). In displacements as large as classical thermal motion's, the cubic forces are 36% of the harmonic ones. The strongest bonds set that figure, which says little of a loosely held atom. Over all the modes, most of which carry little heat, the phonons' widths are on average 11.9% of their frequencies, and would be 7.3% without four-phonon scattering. Four-phonon collisions make 19% of the scattering of those that carry the heat.", "Half of the heat is carried by phonons below 21 cm⁻¹, and nine tenths below 55, in a spectrum that reaches 289 and whose widest gap runs from 171 to 233. Half is carried by free paths of over 4.3 nm, in modes that hold 0.95% of the heat capacity. Half is carried by phonons that are faster than 1.3 km/s, and half by those that live longer than 2.9 ps. These medians follow whichever modes still carry the heat, so more scattering can raise them.", "By frequency, in steps of 20 cm⁻¹ from zero, the shares of the heat are 47, 37, 7, 2, 1, 0 and 1%, with 4% above 140. By branch, counted from the lowest at each wavevector, the first 6 carry 16, 21, 14, 8, 15 and 4%, and the other 78 together 22%.", "These are the 8 modes with the largest shares of the heat on this mesh of 243 wavevectors, each with its number of equivalent wavevectors, its frequency, speed and lifetime, and their joint share: branch 3 at q = (1/9, 0, 0), ×6, 15 cm⁻¹, 2.5 km/s, 9.2 ps, 7.9%; branch 2 at q = (1/9, 0, 1/3), ×12, 13 cm⁻¹, 1.6 km/s, 7.6 ps, 4.8%; branch 5 at q = (1/9, 0, 1/3), ×12, 19 cm⁻¹, 2.0 km/s, 4.6 ps, 4.8%; branch 2 at q = (1/9, 0, 0), ×6, 8 cm⁻¹, 1.4 km/s, 14 ps, 3.5%; branch 1 at q = (1/9, 0, 1/3), ×12, 11 cm⁻¹, 1.3 km/s, 7.8 ps, 3.5%; branch 5 at q = (0, 0, 1/3), ×2, 16 cm⁻¹, 2.5 km/s, 7.7 ps, 2.8%; branch 1 at q = (1/9, 0, 0), ×6, 6 cm⁻¹, 1.1 km/s, 17 ps, 2.6%; branch 5 at q = (1/9, 1/9, 1/3), ×12, 27 cm⁻¹, 2.0 km/s, 2.9 ps, 2.4%. The modes nearest Γ also stand for the longer waves that the mesh misses, so their shares, and those of the lowest frequencies, depend on the mesh. The four-phonon rates are sampled at random, so the lifetime and share of a mode that is scattered mostly that way can be far off.", "It would be 15% higher without four-phonon scattering, the same with one isotope of each element, and the same by relaxation times, which treat every collision as resisting the flow. Tunnelling between modes gives 48% of it, or 0.13 W/(m K), which is left out of the shares of the heat above. Our own correction for the longest sound waves, which phono3py's mesh samples poorly, gives 7% of the conductivity. In grains of 100 nm, whose walls scatter every phonon, it is 0.26 W/(m K), or 96% as much. That includes 0.13 W/(m K) of tunnelling, which was calculated again with the walls' scattering added to the modes' widths. Of the heat in those grains, tunnelling aside, half is carried below 22 cm⁻¹ and nine tenths below 59, and the lowest three branches carry 50%. With tunnelling, the conductivity within such a grain is 0.25 W/(m K) along a, 0.25 along b and 0.29 along c. Tunnelling isn't calculated again for the mean values without four-phonon scattering and with one isotope of each element, but is held at 0.13 W/(m K).", "By the fitted force constants, the lowest optical mode at Γ is 19 cm⁻¹, moving the atoms mostly perpendicular to c, with 62% of its kinetic energy on Br (34% on Br2 and 27% on Br1), 28% on Cs (15% on Cs1 and 12% on Cs2) and 10% on V; and the lowest mode of the waves that double the cell, at A, is 11 cm⁻¹, moving the atoms mostly perpendicular to c, with 59% of its kinetic energy on Br (39% on Br2 and 20% on Br1) and 33% on Cs (22% on Cs2 and 11% on Cs1). Under 40 cm⁻¹ the fit can be off by tens of cm⁻¹, and can hide a weak instability. A mode can be low because its atoms are heavy, so these shares needn't show which atom is held most loosely.", "At 600 K its phonons are strongly damped. Heat then also shifts their frequencies, which is left out, and can change the value by a third or more.", "A separate calculation of its harmonic spectrum, by frozen waves, found no imaginary mode at its own wavevectors.", "The remaining notes are on the crystal's structure and ground state.", "The magnetic order is undecided, since the lowest states are too close to rank with confidence.", "The gap depends on the order: in r²SCAN+U+rVV10 and on the same k-points, another state, with opposed spins and no net moment, has a gap that is 0.17 eV wider."]}, "run_times": {"this_property": ["Drawing of randomly displaced supercells: 2 s on 4 vCPUs (Intel Xeon).", "r²SCAN+U+rVV10 single point, 45 runs (spin-polarised): from 2.2 min (84 atoms, 3 k-points) to 36 min (140 atoms, 3 k-points) on 16 vCPUs, summing to 9.5 h.", "r²SCAN+U+rVV10 single point, 2 runs (spin-polarised): 7.7 min (112 atoms, 4 k-points) and 30 min (140 atoms, 2×2×2 k-mesh) on 32 vCPUs (Intel Xeon).", "r²SCAN+U+rVV10 single point, with its SCF unconverged, 3 runs (84 atoms, spin-polarised): from 19 min (3 k-points) to 1.7 h (12 k-points) on 16 vCPUs, summing to 2.7 h.", "r²SCAN+U+rVV10 single point, 2 runs (84 atoms, 3 k-points, spin-polarised): 70 to 80 min each on 16 vCPUs.", "r²SCAN+U+rVV10 single point (84 atoms, 12 k-points, spin-polarised): 2.8 h on 32 vCPUs (Intel Xeon).", "PBEsol+U single point, 2 runs (28 atoms, 18 k-points, spin-polarised): 25 to 40 s each on 4 vCPUs (Intel Xeon).", "PBEsol+U single point (28 atoms, 50 k-points, spin-polarised): 10 s on 16 vCPUs (AMD EPYC).", "PBEsol+U search for the lowest filling of the orbitals (28 atoms, 4 k-points, spin-polarised, light settings): 98 s on 4 vCPUs (Intel Xeon).", "PBEsol+U relaxation (28 atoms, 18 k-points, spin-polarised, 6 steps): 43 s on 16 vCPUs (Intel Xeon).", "PBEsol+U single point with band energies, 3 runs (28 atoms, 50 k-points, spin-polarised): from 24 s (bands at 10 k-points) to 69 s (bands at 41 k-points) on 16 vCPUs, summing to 2.0 min.", "PBEsol+U DFPT permittivity and Born charges with their ground state (28 atoms, 32 k-points, 72-point k-mesh for the field's response in a reduced basis, spin-polarised): 17 min on 16 vCPUs (Intel Xeon).", "phono3py and FourPhonon, phonon Boltzmann transport with three-phonon scattering and randomly sampled four-phonon processes, after a fit of force constants to given forces (28 atoms, 243 three-phonon q-points): 3.3 min on 16 vCPUs (Intel Xeon).", "Together these used 351 vCPU-hours."]}}